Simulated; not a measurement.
{"formula": "BaSbF7", "space_group": "P-1", "property": "relaxed structure and formation energy", "method": {"name": "r²SCAN", "program": "dft", "known_error": "On oxides and halides in our tests, it missed measured formation enthalpies by 0.07 eV per atom and volumes by 1% on average. Its competing phases and elements may have used any of our builds. Put on one zero, their energies agreed within 0.13 meV per atom in nine of ten, but about one magnetic run in fifty ended in another state."}, "notes": ["A learned potential took the relaxation's first steps, and DFT finished it. No distortion of lower symmetry was looked for, except any that an order of spins or orbitals brings, so the crystal may be unstable against one.", "The values with spin–orbit coupling rest on a further run, with no atom moved. All the others leave it out.", "The hull is built from a list of measured and predicted phases of these elements, in the same method. Most of those were relaxed by a learned potential and then loosely by DFT, which in a few left the potential's cell as it was.", "A label such as F1 counts that element's sites, in the structure's order.", "The formation energy is relative to bcc Ba, rhombohedral Sb and F₂ molecules.", "The gap of a halide in r²SCAN is typically 25 to 35% too narrow, by our tests."], "structure": {"cell": {"a": 4.814, "b": 7.635, "c": 7.823, "alpha": 107.24, "beta": 102.82, "gamma": 90.29}, "sites": [["Ba", "2i", 0.1641, 0.3441, 0.2804], ["Sb", "2i", 0.3541, 0.1822, 0.7834], ["F", "2i", 0.0667, 0.0553, 0.8434], ["F", "2i", 0.1143, 0.1814, 0.5569], ["F", "2i", 0.2111, 0.4054, 0.9062], ["F", "2i", 0.2892, 0.5657, 0.6055], ["F", "2i", 0.3516, 0.6897, 0.2654], ["F", "2i", 0.4107, 0.8027, 0.9815], ["F", "2i", 0.4892, 0.9537, 0.6758]], "relaxed_in": "r²SCAN", "before_relaxation": {"source": "a guess, made by putting other elements into another crystal's structure, and relaxing or resizing it with learned potentials", "space_group": "P-1", "cell": {"a": 4.808, "b": 7.663, "c": 7.804, "alpha": 107, "beta": 102.13, "gamma": 90.46}, "sites": [["Ba", "2i", 0.1663, 0.3429, 0.2817], ["Sb", "2i", 0.3523, 0.1847, 0.786], ["F", "2i", 0.0661, 0.0599, 0.8521], ["F", "2i", 0.1108, 0.1807, 0.5593], ["F", "2i", 0.2073, 0.4076, 0.9084], ["F", "2i", 0.2881, 0.5684, 0.6038], ["F", "2i", 0.355, 0.6883, 0.2685], ["F", "2i", 0.4115, 0.7967, 0.9785], ["F", "2i", 0.4891, 0.9564, 0.6794]]}}, "values": {"formation_energy_eV_per_atom": -3.137, "energy_above_hull_meV_per_atom": 0, "cohesive_energy_eV_per_atom": 4.33, "band_gap_eV": 4.34, "gap_is_direct": true, "least_direct_gap_eV": 4.34, "density_g_per_cm3": 4.88, "volume_Å3_per_atom": 14.83, "magnetic_order": "none", "formation_energy_with_spin_orbit_eV_per_atom": -3.132, "band_gap_with_spin_orbit_eV": 4.34, "least_direct_gap_with_spin_orbit_eV": 4.34, "dimensions_of_bonding": 3, "is_polar": false, "nearest_neighbours_Å": {"Sb–F": 1.89, "Ba–F": 2.54}, "neighbours": {"Ba": "12 F at 2.54 to 3.40 Å [BaF₁₂ cuboctahedron; 2 more F at 3.82 to 3.87 Å]", "Sb": "6 F (3 at 1.89, 2 at 1.90 and 1 at 1.91 Å) [SbF₆ octahedron, angles 86 to 93°]", "F1": "1 Sb at 1.90 Å and 2 Ba at 3.03 and 3.40 Å", "F2, F5 and F7": "1 Sb at 1.89 Å and 1 Ba at 2.83 to 2.88 Å", "F3 and F6": "1 Sb at 1.90 to 1.91 Å and 2 Ba at 3.03 to 3.19 Å", "F4": "3 Ba (1 at 2.54, 1 at 2.56 and 1 at 2.60 Å)"}, "lowest_mixture_of_other_formulas": [{"formula": "BaSb2F12", "space_group": "P-1", "share_of_atoms": 0.833, "formation_energy_eV_per_atom": -2.894, "structure_is_from": "the Materials Project"}, {"formula": "BaF2", "space_group": "Fm-3m", "share_of_atoms": 0.167, "formation_energy_eV_per_atom": -4.183, "structure_is_from": "the Materials Project"}], "energy_above_that_mixture_meV_per_atom": -28}, "notes_on_the_results": {"notes": ["Through its 12 F, Ba shares a face with 1 Sb, edges with 6 Ba, and corners with 6 Sb. Through its 6 F, Sb shares a face with 1 Ba, and corners with 6 Ba.", "Learned potentials relaxed some other structures of this formula and put them higher, and DFT didn't calculate them. The nearest is in space group P2_1/c, and is estimated to lie about 65 meV per atom higher.", "The relaxed crystal is itself among the listed phases, one built by analogy with a form of PbSbF₇.", "No moments survive from a start with parallel spins.", "The band gap is direct, at Γ. The valence bands are as high at the zone-boundary point k = (0, 0.5, 0), to within 0.01 eV. Here k is in the reciprocal axes of the conventional cell."]}, "run_times": {"relaxation_and_ground_state": ["The learned potential PET-MAD, first guess at the structure, which DFT may not use (18 atoms): 17 s on 4 vCPUs (AMD EPYC).", "r²SCAN single point, 2 runs (18 atoms): 12 s (45 k-points, spin-polarised) and 15 s (144 k-points) on 16 vCPUs (AMD EPYC).", "r²SCAN single point (18 atoms, 36 k-points): 13 s on 4 vCPUs (AMD EPYC).", "r²SCAN relaxation (18 atoms, 45 k-points, 7 steps): 11 s on 16 vCPUs (AMD EPYC).", "r²SCAN single point with band energies, 2 runs (18 atoms, 45 k-points): 11 s (bands at 30 k-points) and 16 s (bands at 155 k-points) on 16 vCPUs (AMD EPYC).", "r²SCAN+SOC single point with band energies (18 atoms, 36 k-points, bands at 14 k-points): 21 s on 16 vCPUs (AMD EPYC).", "Together these used 25 vCPU-minutes."]}}